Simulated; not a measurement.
{"formula": "Nb6VRu", "space_group": "I4/mmm", "property": "magnetic moments under pressure", "method": {"name": "r²SCAN, from cells of slightly less and more volume with the shape and atoms relaxed, at 0 K", "program": "dft", "known_error": "In our tests of r²SCAN on three strongly magnetic metals, the net moment's fall with pressure was within 12% of the measured one in two of them, but three times too small in YFe₂, and in 29 crystals whose d ln m/d ln V was 1 or more, another meta-GGA found no magnetic order in half, and typically differed by a factor of two in the rest."}, "notes": ["The remaining notes are on the crystal's structure and ground state.", "r²SCAN can give a metal moments that are too large, or that the real one lacks, and can choose the wrong order."], "caution": "The crystal's structure or ground state is in some doubt; see the notes after the results.", "structure": {"cell": {"a": 4.562, "c": 12.941}, "sites": [["Nb", "4e", 0, 0, 0.2457], ["Nb", "8g", 0, 0.5, 0.1207], ["V", "2a", 0, 0, 0], ["Ru", "2b", 0, 0, 0.5]], "relaxed_in": "r²SCAN", "starting_structure": "a calculated one from the Alexandria database"}, "values": {"log_moment_slope_with_log_volume": 10.6, "hydrostatic_bulk_modulus_GPa": 182}, "ground_state": {"method": "r²SCAN", "program": "dft", "energy_above_hull_meV_per_atom": 32, "magnetic_order": "antiferromagnetic", "kind_of_order_is_decided_in_this_method": false}, "notes_on_the_results": {"notes": ["With 2% less and more volume (steps of 0.02 in ln V), and the shape and atoms relaxed, in the same magnetic order, the pressure changes by +3.77 and −3.51 GPa, which is a bulk modulus of 182 GPa. Each 1% of volume changes a by 0.34% and c by 0.32%.", "The integral of the spin density's size, which is 0.15 μB per atom, changes by −23.66% when squeezed and by +18.69% when stretched, so d ln m/d ln V is 10.59.", "The remaining notes are on the crystal's structure and ground state.", "The magnetic order is undecided, since the lowest states are too close to rank with confidence."]}, "run_times": {"this_property": ["r²SCAN relaxation in a fixed cell, 6 runs (16 atoms, 320 k-points, spin-polarised): from 33 s (2 steps) to 2.5 min (3 steps) on 16 vCPUs, summing to 7.8 min."]}}